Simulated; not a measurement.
{"formula": "Ag2Zr(SeO3)2F2", "space_group": "Cmce", "property": "Bader charges", "method": {"name": "r²SCAN, with Bader's analysis of the density", "program": "our DFT code", "known_error": "In our tests on over 100 crystals, our DFT code's and VASP's mean charges of an element differed by 0.01 e in the median, and by about 0.3 e at most, in perchlorates, where our DFT code's match a calculation with all the electrons."}, "notes": ["Sites are numbered by element in the order of the structure's list, and are given only where an element's atoms differ by 0.05 e or more.", "A Bader charge is not an oxidation state: in a salt it's usually smaller, and in an alloy it also counts how the atoms share the space.", "Our own script averages the atoms' charges, and gives any maximum of the density on a bond between two like atoms of a non-metal or metalloid to those atoms.", "The remaining notes are on the crystal's structure and ground state.", "r²SCAN puts Cu's and Ag's filled d levels too high, so such a compound's gap is typically 0.8 to 1.5 eV too narrow, and can close."], "values": {"mean_charges_e": {"Ag": 0.71, "Zr": 2.81, "Se": 2.08, "O": -1.14, "F": -0.77}, "charges_of_unlike_sites_e": {"O1": -1.1, "O2": -1.09, "O3": -1.16, "O4": -1.17}, "mean_basin_volumes_Å3": {"Ag": 19.3, "Zr": 9.6, "Se": 15.0, "O": 13.4, "F": 12.3}}, "structure": {"cell": {"a": 7.404, "b": 31.432, "c": 6.29}, "sites": [["Ag", "8d", 0.2204, 0, 0], ["Ag", "8e", 0.25, 0.2328, 0.25], ["Zr", "8e", 0.25, 0.1193, 0.25], ["Se", "8f", 0, 0.0756, 0.6623], ["Se", "8f", 0, 0.182, 0.8721], ["O", "8f", 0, 0.0243, 0.7364], ["O", "8f", 0, 0.2353, 0.9161], ["O", "16g", 0.183, 0.0741, 0.491], ["O", "16g", 0.1823, 0.1685, 0.0259], ["F", "8f", 0, 0.0933, 0.1215], ["F", "8f", 0, 0.1453, 0.3869]], "relaxed_in": "r²SCAN", "starting_structure": "a measured one from the Crystallography Open Database"}, "ground_state": {"method": "r²SCAN", "program": "our DFT code", "energy_above_hull_meV_per_atom": 0, "magnetic_order": "none"}, "run_times": {"this_property": ["Our DFT code, r²SCAN single point with Bader charges (52 atoms, 60 k-points): 41 s on 16 vCPUs (AMD EPYC)."]}}